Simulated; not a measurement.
{"formula": "Mg7In12Ga", "space_group": "R-3", "property": "Bader charges", "method": {"name": "r²SCAN, with Bader's analysis of the density", "program": "our DFT code", "known_error": "In our tests on over 100 crystals, our DFT code's and VASP's mean charges of an element differed by 0.01 e in the median, and by about 0.3 e at most, in perchlorates, where our DFT code's match a calculation with all the electrons."}, "notes": ["A Bader charge is not an oxidation state: in a salt it's usually smaller, and in an alloy it also counts how the atoms share the space.", "Our own script averages the atoms' charges, and gives any maximum of the density on a bond between two like atoms of a non-metal or metalloid to those atoms.", "Electrons between the atoms, as in an electride, count as an atom's unless the density has a maximum there."], "structure": {"cell": {"a": 13.308, "c": 9.335}, "sites": [["Mg", "3a", 0, 0, 0], ["Mg", "18f", 0.0602, 0.2398, 0.4254], ["In", "18f", 0.0426, 0.2451, 0.0839], ["In", "18f", 0.0411, 0.198, 0.7511], ["Ga", "3b", 0, 0, 0.5]], "relaxed_in": "r²SCAN", "starting_structure": "a calculated one from the Alexandria database"}, "values": {"mean_charges_e": {"Mg": 1.44, "In": -0.73, "Ga": -1.31}, "mean_basin_volumes_Å3": {"Mg": 8.1, "In": 32.4, "Ga": 31.8}}, "ground_state": {"method": "r²SCAN", "program": "our DFT code", "energy_above_hull_meV_per_atom": 57, "magnetic_order": "none"}, "run_times": {"this_property": ["Our DFT code, r²SCAN single point with Bader charges (20 atoms, 6×6×6 k-mesh): 15 s on 16 vCPUs (AMD EPYC)."]}}